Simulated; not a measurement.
{"formula": "Na3B5O9·H2O", "space_group": "Pca2_1", "property": "spin–orbit splittings at the band edges", "method": {"name": "r²SCAN with spin–orbit coupling", "program": "dft", "known_error": "In our tests on 11 semiconductors with no atom heavier than tellurium, r²SCAN's split-off energies were typically 5% under the measured ones (in Carrier and Wei, arXiv:cond-mat/0403409), while its gaps are usually too narrow, and its spin splittings have had only one test against measurement (Sakano et al., arXiv:1205.3005)."}, "notes": ["The bands, and so the gap, were made self-consistent with spin–orbit coupling, with no atom moved.", "The remaining notes are on the crystal's structure and ground state.", "The gap in r²SCAN is typically 20 to 30% too narrow, by our tests."], "values": {"r²SCAN_gap_without_the_coupling_eV": 5.38, "r²SCAN_gap_with_the_coupling_eV": 5.38, "valence_top_at": "Γ", "conduction_bottom_at": "Γ", "valence_spin_splitting_meV": 0, "valence_spin_splitting_coefficient_α_eV_Å": "under 0.05", "conduction_spin_splitting_meV": 0, "conduction_spin_splitting_coefficient_α_eV_Å": "under 0.05"}, "structure": {"cell": {"a": 11.214, "b": 6.035, "c": 11.093}, "sites": [["Na", "4a", 0.0719, 0.0251, 0], ["Na", "4a", 0.1381, 0.4151, 0.4932], ["Na", "4a", 0.2435, 0.1502, 0.2502], ["H", "4a", 0.1824, 0.9053, 0.4262], ["H", "4a", 0.1814, 0.9157, 0.5682], ["B", "4a", 0.0405, 0.8288, 0.24], ["B", "4a", 0.0403, 0.7756, 0.7511], ["B", "4a", 0.0875, 0.4338, 0.8705], ["B", "4a", 0.1044, 0.5381, 0.0916], ["B", "4a", 0.2475, 0.6363, 0.2558], ["O", "4a", 0.0062, 0.6162, 0.8312], ["O", "4a", 0.0326, 0.7137, 0.1207], ["O", "4a", 0.0425, 0.0721, 0.2131], ["O", "4a", 0.0623, 0.2207, 0.8129], ["O", "4a", 0.0659, 0.3995, 0.0017], ["O", "4a", 0.1526, 0.7768, 0.2996], ["O", "4a", 0.1548, 0.7844, 0.7081], ["O", "4a", 0.203, 0.0026, 0.4964], ["O", "4a", 0.2094, 0.4976, 0.1502], ["O", "4a", 0.2112, 0.4957, 0.8522]], "relaxed_in": "r²SCAN", "starting_structure": "a calculated one from the Materials Project"}, "ground_state": {"method": "r²SCAN", "program": "dft", "energy_above_hull_meV_per_atom": 0, "magnetic_order": "none"}, "notes_on_the_results": {"notes": ["Without the coupling, neither edge is a threefold level that lies clear of the other bands, so no split-off energy is given.", "Spins at the valence edge: the band's two branches lie within 1 meV of each other. Near Γ they have no splitting that is linear in k, or one with a coefficient under 0.05 eV Å. The fit gives about 0.005, which is too small to be resolved here.", "Spins at the conduction edge: the band's two branches lie within 1 meV of each other. Near Γ they have no splitting that is linear in k, or one with a coefficient under 0.05 eV Å."]}, "run_times": {"this_property": ["r²SCAN+SOC single point with band energies (80 atoms, 12 k-points, with a search for the band edges over many further k-points): 7.1 min on 16 vCPUs (AMD EPYC)."]}}